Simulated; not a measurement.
{"conductor": "Mo3Al (A15)", "space_group": "Pm-3n (223)", "shape": "a free-standing wire along [110]", "atoms_in_the_bare_cut's_repeat": "Al6Mo18", "nominal_diameter_nm_at_r²SCAN's_lattice": 0.81, "series": ["The wires of Mo3Al (A15) along [110]", "Conductors' bare wires of about 0.8 nm in diameter"], "about": "The ballistic conductance counts the channels that are open along the current, with the atoms at rest. It's the most that this perfect periodic structure could pass, with ideal contacts, and isn't a resistivity: a real line conducts far less once it's longer than a mean free path, and roughness can scatter its surface's states most.", "method": "Plane-wave PAW DFT in VASP, in r²SCAN, PBEsol, RPBE and PBEsol+SOC, at 450 eV, with the datasets Al and Mo_pv, about 11 Å of vacuum and no dipole correction. The structure is r²SCAN's, and in PBEsol and RPBE it's scaled evenly to that method's own bulk volume, without being relaxed again. PBEsol+SOC adds spin–orbit coupling to PBEsol's converged potential, without further self-consistency. The self-consistent run, which gives the work function, has a Gaussian smearing of 0.06 eV, and k-points that span 60 Å or more. In its fixed potential we took the bands and their slopes at 27 k-points in r²SCAN, on a mesh that is 3 times as fine near the Fermi level. Our own script then continued each level linearly across its cell of that mesh, found the chemical potential at 300 K, and averaged the number of open channels over the electrons' energies. The bulk's values are calculated likewise, along the same direction. The nominal diameter and cross-section are those of a cylinder that holds the conductor's atoms at the bulk's mean volume for an atom. The excess energy is at 0 K, over as much of the bulk crystal as its atoms make. 1 fΩ m² is 10⁻¹⁵ Ω m², and one quantum is 77.5 µS.", "structure_found_by": "Of the round cuts of about this diameter through the crystal, we took the one that breaks the fewest bonds for its girth and keeps near the formula, by a count of bonds and not by DFT. It keeps r²SCAN's bulk lattice along its axis, in the shortest repeat. PBEsol relaxed all its atoms, both as cut and from a shaken start with no symmetry. The shaken one ended no lower, to within 8 meV, so r²SCAN then relaxed the other. Longer repeats and other packings weren't searched, so it needn't be the lowest form, and a real wire might reconstruct or break up. r²SCAN's relaxation has 0.1 eV of smearing, and k-points that span 80 Å or more. With those it also tried a start with parallel moments and one with mixed signs. The cell is 0.010 eV lower with moments, so it was relaxed again with them, and the other methods start from those. Each method's final run also started from larger moments, whose state is taken, with no further relaxation, if it's over 3 meV lower. r²SCAN was also searched again with its final run's settings, from parallel and mixed moments, and the lowest settled state is taken if it's over 3 meV lower, in that method alone and with no further relaxation. Another magnetic order may be lower still.", "tests": "Our sums gave free electrons' exact conductance within 1% in one, two and three dimensions, but they can miscount at a node or a small gap, usually upwards, unless the mesh there is very fine. Several metals' bulk conductances are within about 1% of those that a second code, our DFT code, gave by another method, and CoSi's and CuAl2's within 3%. A finer mesh moved most tested bulks' by at most about 1%. In six wires, of Cu, Ru, Mo, NiAl, CoSi and NbAs, a cutoff of 600 eV, 5 Å more vacuum or denser k-points in the self-consistent run moved r²SCAN's conductance by at most 1.3%, its excess energy by 0.2% and its work function by 0.09 eV (2%). Two other settings matter more. ", "lab_check": "The conductance hasn't been checked against measurements. The work functions missed our check, on 24 clean faces of ten elements, in films of 1.5 nm or more, against Derry, Kern and Worth's recommended values (as arXiv:1902.07811 quotes them). On average r²SCAN's were 0.28 eV (5.9%) off, PBEsol's 0.20 eV (4.2%) and RPBE's 0.41 eV (8.7%), mostly too low, where our mark was 5%. Their changes between faces were 38 to 43% off, against a mark of 35%, though about 89% had the right sign.", "doubts": ["Some of these results are doubtful; see the notes after them."], "results": {"r²SCAN": {"ballistic_conductance_along": {"[110]": {"in_quanta_of_2e2_over_h": 1.34, "per_area_of_the_cross_section_per_fOhm_m2": 0.2, "the_bulk's_per_fOhm_m2": 0.497, "over_the_bulk's": 0.403, "quanta_with_the_chemical_potential_shifted_by_eV": {"-0.2": 2.07, "-0.1": 2.05, "+0.1": 0.949, "+0.2": 1.76}, "percent_in_the_up_spin": 42, "conductivity_over_the_bulk's_if_all_states_had_one_lifetime": 0.0982}}, "density_of_states_at_the_chemical_potential_per_eV_and_atom_of_the_conductor": 0.716, "the_bulk's_density_of_states": 0.425, "work_function_eV": 3.6, "excess_energy_eV_per_atom": 1.435, "excess_energy_per_nominal_surface_J_m2": 3.08, "moments_in_the_atoms'_spheres_muB": {"least": -0.08, "most": 0.46, "sum": 1.6}}, "PBEsol": {"lengths_scaled_by": 0.9939, "ballistic_conductance_along": {"[110]": {"in_quanta_of_2e2_over_h": 1.96, "per_area_of_the_cross_section_per_fOhm_m2": 0.296, "the_bulk's_per_fOhm_m2": 0.485, "over_the_bulk's": 0.611, "quanta_with_the_chemical_potential_shifted_by_eV": {"-0.2": 1.66, "-0.1": 1.99, "+0.1": 1.76, "+0.2": 1.17}, "conductivity_over_the_bulk's_if_all_states_had_one_lifetime": 0.135}}, "density_of_states_at_the_chemical_potential_per_eV_and_atom_of_the_conductor": 0.966, "the_bulk's_density_of_states": 0.406, "work_function_eV": 3.67, "excess_energy_eV_per_atom": 1.469, "excess_energy_per_nominal_surface_J_m2": 3.19, "moments_in_the_atoms'_spheres_muB": "none"}, "RPBE": {"lengths_scaled_by": 1.0081, "ballistic_conductance_along": {"[110]": {"in_quanta_of_2e2_over_h": 2.07, "per_area_of_the_cross_section_per_fOhm_m2": 0.304, "the_bulk's_per_fOhm_m2": 0.489, "over_the_bulk's": 0.622, "quanta_with_the_chemical_potential_shifted_by_eV": {"-0.2": 1.68, "-0.1": 2.02, "+0.1": 1.7, "+0.2": 1.15}, "conductivity_over_the_bulk's_if_all_states_had_one_lifetime": 0.152}}, "density_of_states_at_the_chemical_potential_per_eV_and_atom_of_the_conductor": 1.06, "the_bulk's_density_of_states": 0.461, "work_function_eV": 3.47, "excess_energy_eV_per_atom": 1.253, "excess_energy_per_nominal_surface_J_m2": 2.65, "moments_in_the_atoms'_spheres_muB": "none"}, "PBEsol+SOC": {"lengths_scaled_by": 0.9939, "ballistic_conductance_along": {"[110]": {"in_quanta_of_2e2_over_h": 2.04, "per_area_of_the_cross_section_per_fOhm_m2": 0.308, "the_bulk's_per_fOhm_m2": 0.482, "over_the_bulk's": 0.639, "quanta_with_the_chemical_potential_shifted_by_eV": {"-0.2": 1.73, "-0.1": 2.04, "+0.1": 1.73, "+0.2": 1.13}, "conductivity_over_the_bulk's_if_all_states_had_one_lifetime": 0.143}}, "density_of_states_at_the_chemical_potential_per_eV_and_atom_of_the_conductor": 0.975, "the_bulk's_density_of_states": 0.406}}, "agreement_on_the_conductance_per_area": {"[110]": {"range_across_methods_as_percent_of_their_mean": 39, "it_is": "below the bulk's in every method"}}, "inside_the_wire": {"about": "In r²SCAN. The shares of the conductance along [110] weigh each state by its projections on the atoms' spheres, which favour d orbitals.", "a_bond_joins_atoms_of_the_ideal_cut_within_A": 3.32, "percent_of_the_bulk's_bonds_lost": 34, "mean_change_in_a_bond's_length_percent": -2.6, "widest_distance_across_between_nuclei_A": 7.2, "percent_of_atoms_that_lost_a_bond": 88, "percent_of_the_conductance_on_those": 90}, "structure_in_r²SCAN": {"repeat_A": [[7.0005, 0.0, 0.0]], "currents'_directions": {"[110]": [1.0, 0.0, 0.0]}, "atoms_A": [["Mo", 2.696, 4.131, 8.097], ["Mo", 0.701, 5.742, 8.097], ["Mo", 5.229, 4.887, 6.849], ["Mo", 5.229, 4.887, 9.345], ["Al", -0.027, 3.105, 8.097], ["Al", 3.382, 6.787, 8.097], ["Mo", 4.378, 2.398, 8.097], ["Mo", 0.793, 4.084, 10.427], ["Mo", 0.793, 4.084, 5.768], ["Mo", 2.713, 5.752, 10.418], ["Mo", 2.713, 5.752, 5.776], ["Al", 3.452, 3.22, 10.7], ["Al", 3.452, 3.22, 5.495], ["Mo", 5.943, 7.301, 8.097], ["Al", 0.152, 6.705, 10.602], ["Al", 0.152, 6.705, 5.593], ["Mo", 6.031, 2.564, 10.417], ["Mo", 6.031, 2.564, 5.777], ["Mo", 1.873, 1.674, 6.993], ["Mo", 1.873, 1.674, 9.201], ["Mo", 5.17, 5.217, 4.503], ["Mo", 5.17, 5.217, 11.691], ["Mo", 4.554, 7.265, 10.621], ["Mo", 4.554, 7.265, 5.574]], "their_moments_muB": [-0.02, -0.04, -0.04, -0.04, -0.01, 0.0, 0.02, -0.05, -0.05, 0.11, 0.11, 0.01, 0.01, 0.34, 0.0, 0.0, 0.42, 0.42, 0.08, 0.07, 0.06, 0.06, 0.11, 0.11]}, "notes_on_the_results": {"doubts": ["It has moments in r²SCAN, unlike the bulk in these runs. r²SCAN tends to overestimate a metal's moments, so they may be too large or spurious.", "The methods differ by over half on the largest moment, which is part of their spread.", "Its moments gain only 10 meV, on few k-points, and weren't checked on denser ones, which removed some such gains in other wires.", "In r²SCAN the conductance changes by over half within 0.1 eV of the chemical potential, so a small error in the levels would move it much."]}, "run_times": ["r²SCAN relaxation of a bulk crystal, in VASP, 2 runs (8 atoms): 58 to 125 s each on 16 vCPUs (AMD EPYC).", "r²SCAN bands of a bulk crystal, in VASP (8 atoms): 304 s on 32 vCPUs (AMD EPYC).", "PBEsol relaxation of a bulk crystal, in VASP, 2 runs (8 atoms): 23 to 59 s each on 16 vCPUs (AMD EPYC, Intel Xeon).", "PBEsol bands of a bulk crystal, in VASP (8 atoms): 100 s on 32 vCPUs (AMD EPYC).", "RPBE relaxation of a bulk crystal, in VASP, 2 runs (8 atoms): 22 to 46 s each on 16 vCPUs (AMD EPYC, Intel Xeon).", "RPBE bands of a bulk crystal, in VASP (8 atoms): 127 s on 32 vCPUs (Intel Xeon).", "PBEsol bands with spin–orbit coupling of a bulk crystal, in VASP (8 atoms): 457 s on 32 vCPUs (Intel Xeon).", "PBEsol relaxation of a wire, in VASP, 2 runs (24 atoms): 909 to 1,563 s each on 32 vCPUs (AMD EPYC, Intel Xeon).", "r²SCAN relaxation of a wire, in VASP, 2 runs (24 atoms): 806 to 1,103 s each on 32 vCPUs (AMD EPYC).", "r²SCAN single point of a wire, in VASP, 5 runs (24 atoms): 713 to 2,707 s each on 32 vCPUs (AMD EPYC, Intel Xeon).", "r²SCAN relaxation of a wire, in VASP, which ended unfinished (24 atoms): 2,738 s on 32 vCPUs (AMD EPYC).", "r²SCAN bands of a wire, in VASP (24 atoms): 2,637 s on 32 vCPUs (AMD EPYC).", "r²SCAN single point of a bulk crystal, in VASP (8 atoms): 329 s on 16 vCPUs (Intel Xeon).", "PBEsol bands of a wire, in VASP (24 atoms): 1,555 s on 32 vCPUs (AMD EPYC).", "PBEsol single point of a wire, in VASP (24 atoms): 283 s on 32 vCPUs (Intel Xeon).", "PBEsol single point of a bulk crystal, in VASP (8 atoms): 147 s on 16 vCPUs (AMD EPYC).", "RPBE bands of a wire, in VASP (24 atoms): 1,872 s on 32 vCPUs (AMD EPYC).", "RPBE single point of a wire, in VASP (24 atoms): 330 s on 32 vCPUs (AMD EPYC).", "RPBE single point of a bulk crystal, in VASP (8 atoms): 283 s on 16 vCPUs (AMD EPYC).", "PBEsol bands with spin–orbit coupling of a wire, in VASP (24 atoms): 2,491 s on 32 vCPUs (AMD EPYC)."]}